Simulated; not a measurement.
{"formula": "Mg14CoMnO16", "space_group": "P4/mmm", "property": "lattice thermal conductivity", "of": {"temperature_K": 600}, "method": {"name": "the phonons' Boltzmann equation with three-phonon, four-phonon and isotope scattering but none by spins, and wave-like tunnelling between branches, on forces from r²SCAN+U", "program": "The DFT code, phono3py 4.13 and FourPhonon 1.3, with our own scripts for the force constants", "known_error": "In our test of r²SCAN near 300 K on 44 crystals that are bonded in three dimensions, it lay typically 13% above single crystals' measured values and 50% above polycrystals', and one in ten was off by a factor of 2. None of those was a metal or a magnet, or held hydrogen."}, "notes": ["The conductivity is a mean over directions, for the perfect lattice as it is at 0 K, whether or not that survives to this temperature.", "The force constants were fitted to the forces in 22 randomly displaced supercells, with Born charges found by perturbation theory with PBEsol+U, on the crystal as relaxed in that, with a U of 3.32 eV on Co and 3.9 eV on Mn.", "The strongest bonds set the cubic forces' share, which says little of a loosely held atom.", "The carriers' medians are weighted by the heat that each mode carries, and that of the free path needn't be the product of the other two. These medians follow whichever modes still carry the heat, so more scattering can raise them.", "Branches are counted from the lowest at each wavevector.", "The phonons' mesh has 225 wavevectors, and a listed mode's share of the heat is that of all its equivalent wavevectors together. The modes nearest Γ also stand for the longer waves that the mesh misses, so their shares, and those of the lowest frequencies, depend on the mesh.", "Tunnelling between branches is in the conductivity, and is left out of the shares of the heat and of the medians.", "This cell is nearly made up of copies of a smaller one, whose branches it folds together, so tunnelling's share isn't settled. In our test, on structures that a learned potential relaxed and with its forces, practically pure MgO, Si and AlN in cells of 16 to 64 atoms got 11 to 25% less conductivity than in their own cells, and up to 22% of it counted as tunnelling, against under 1%.", "The crystal is taken as perfectly ordered, and any mixing of its elements on one kind of site, as in a solid solution, would usually lower the conductivity, and greatly if their masses differ widely.", "An element's sites are numbered in the order in which the structure lists them.", "The heat capacity and the diffusivity too are the vibrations' alone.", "Wavevectors q are in the reciprocal axes of the conventional cell.", "The remaining notes are on the crystal's structure and ground state.", "In our tests on oxides, the gap in r²SCAN with a U missed measured ones by 0.5 eV on average, and was about as often too wide as too narrow.", "r²SCAN+U can choose the wrong magnetic order, or give one to a crystal that really has none."], "caution": "The crystal's structure or ground state is in some doubt; see the notes after the results.", "values": {"conductivity_W_per_m_K": 13, "conductivity_by_axis_W_per_m_K": {"a": 13, "b": 13, "c": 13}, "isotopically_pure_conductivity_W_per_m_K": 13, "conductivity_in_100_nm_grains_W_per_m_K": 7.7, "conductivity_by_axis_within_one_100_nm_grain_W_per_m_K": {"a": 7.5, "b": 7.5, "c": 8.2}, "frequency_below_which_heat_is_carried_in_100_nm_grains_cm-1": {"50%": 143, "90%": 375}, "percent_of_heat_by_the_lowest_three_branches_in_100_nm_grains": 50, "lattice_thermal_diffusivity_mm2_per_s": 3.1, "isochoric_heat_capacity_MJ_per_m3_K": 4.07, "heat_carriers": {"median_free_path_nm": 57, "median_speed_km_per_s": 5.8, "median_lifetime_ps": 11, "percent_of_heat_capacity_that_carries_half_the_heat": 0.26}, "frequency_below_which_heat_is_carried_cm-1": {"50%": 100, "90%": 320}, "percent_of_heat_by_frequency_cm-1": {"0 to 50": 19, "50 to 100": 30, "100 to 150": 22, "150 to 200": 6, "200 to 250": 4, "250 to 300": 5, "300 to 350": 6, "350 to 400": 2, "over 400": 5}, "percent_of_heat_by_branch": {"1": 20, "2": 41, "3": 9, "4": 3, "5": 2, "6": 1, "7 to 96": 23}, "modes_that_carry_the_most_heat": [{"branch": 2, "at": "q = (1/5, 0, 0)", "equivalent_wavevectors": 4, "frequency_cm-1": 48, "speed_km_per_s": 5.9, "lifetime_ps": 73, "percent_of_heat": 10.1}, {"branch": 1, "at": "q = (1/5, 0, 0)", "equivalent_wavevectors": 4, "frequency_cm-1": 47, "speed_km_per_s": 5.9, "lifetime_ps": 69, "percent_of_heat": 9.3}, {"branch": 2, "at": "q = (1/5, 0, 1/9)", "equivalent_wavevectors": 8, "frequency_cm-1": 71, "speed_km_per_s": 5.9, "lifetime_ps": 33, "percent_of_heat": 8.2}, {"branch": 2, "at": "q = (1/5, 1/5, 0)", "equivalent_wavevectors": 4, "frequency_cm-1": 68, "speed_km_per_s": 6.0, "lifetime_ps": 42, "percent_of_heat": 5.1}, {"branch": 1, "at": "q = (0, 0, 1/9)", "equivalent_wavevectors": 2, "frequency_cm-1": 53, "speed_km_per_s": 5.9, "lifetime_ps": 58, "percent_of_heat": 4.5}, {"branch": 2, "at": "q = (0, 0, 1/9)", "equivalent_wavevectors": 2, "frequency_cm-1": 53, "speed_km_per_s": 5.9, "lifetime_ps": 58, "percent_of_heat": 4.5}, {"branch": 2, "at": "q = (2/5, 1/5, 0)", "equivalent_wavevectors": 8, "frequency_cm-1": 104, "speed_km_per_s": 5.6, "lifetime_ps": 14, "percent_of_heat": 2.5}, {"branch": 3, "at": "q = (1/5, 0, 1/9)", "equivalent_wavevectors": 8, "frequency_cm-1": 108, "speed_km_per_s": 8.8, "lifetime_ps": 4.2, "percent_of_heat": 2.3}], "heat_capacity_weighted_anharmonic_linewidth_percent_of_frequency": 2.4, "cubic_forces_at_classical_thermal_displacements_percent_of_harmonic": 18, "four_phonon_percent_of_heat_carrying_phonons_scattering": 10, "tunnelling_percent_of_conductivity": null}, "structure": {"cell": {"a": 8.454, "c": 4.227}, "sites": [["Mg", "2e", 0, 0.5, 0.5], ["Mg", "4k", 0.2488, 0.2488, 0.5], ["Mg", "4l", 0.2497, 0, 0], ["Mg", "4n", 0.2477, 0.5, 0], ["Co", "1b", 0, 0, 0.5], ["Mn", "1d", 0.5, 0.5, 0.5], ["O", "1a", 0, 0, 0], ["O", "1c", 0.5, 0.5, 0], ["O", "2f", 0, 0.5, 0], ["O", "4j", 0.2499, 0.2499, 0], ["O", "4m", 0.2519, 0, 0.5], ["O", "4o", 0.2428, 0.5, 0.5]], "relaxed_in": "r²SCAN+U (U = 2.3 eV on Co and 1.7 eV on Mn)", "starting_structure": "a calculated one from the Materials Project"}, "ground_state": {"method": "r²SCAN+U", "program": "dft", "energy_above_hull_meV_per_atom": 9, "magnetic_order": "antiferromagnetic"}, "notes_on_the_results": {"notes": ["The forces are those of the antiferromagnetic state that was calculated, at 0 K. Its spins or orbitals then have less symmetry than the crystal, so the fit averages the force constants over their domains, and misses the harmonic forces by 1.4%. Heat that the spins carry is left out, and so is their scattering of phonons. That scattering would lower the lattice's part, above all where the spins are disordered. In our test at 300 K, MnF₂, MnO and MnTe, and NiO and Fe₂O₃ with a U, came out at 0.7 to 1.4 times their measured conductivities, but Cr₂O₃ at 3.4 times.", "The conductivity would be 12% higher without four-phonon scattering, and unchanged in the relaxation-time approximation.", "Our own correction for the longest sound waves, which phono3py's mesh samples poorly, gives 17% of the conductivity.", "The grains' walls are taken to scatter every phonon. The conductivity in grains includes 1.7 W/(m K) of tunnelling, which was calculated again with the walls' scattering added to the modes' widths. The values by axis within one grain include tunnelling.", "Tunnelling isn't calculated again for the mean values without four-phonon scattering and with one isotope of each element, but is held at 1.7 W/(m K).", "By the fitted force constants, the lowest optical mode at Γ is 165 cm⁻¹, moving the atoms mostly along c, with 37% of its kinetic energy on Mn, 37% on Co, 14% on O and 11% on Mg; and the lowest mode of the waves that double the cell, at X, is 112 cm⁻¹, moving the atoms mostly perpendicular to c, with 45% of its kinetic energy on Mg (19% on Mg3 and 13% on Mg2), 31% on O (12% on O5) and 24% on Co. A mode can be low because its atoms are heavy, so these shares needn't show which atom is held most loosely.", "A separate calculation of its harmonic spectrum, by frozen waves, found no imaginary mode at its own wavevectors.", "The remaining notes are on the crystal's structure and ground state.", "The lowest calculated mixture of competing phases rests on the fitted energy of Co, with which that metal's compounds are usually off by 0.1 eV for each of its atoms, and seldom by over 0.3. Alloys and other metal-rich compounds of Co are left out in r²SCAN+U, and one of them might lower the mixture."]}, "run_times": {"this_property": ["Drawing of randomly displaced supercells: 5 s on 4 vCPUs (AMD EPYC).", "r²SCAN+U single point, 26 runs (spin-polarised): from 66 s (192 atoms, 2 k-points) to 8.2 min (320 atoms, 4 k-points) on 16 vCPUs, summing to 73 min.", "PBEsol+U single point, 2 runs (64 atoms, 16 k-points, spin-polarised): 20 to 23 s each on 16 vCPUs (AMD EPYC).", "PBEsol+U search for the lowest filling of the orbitals (64 atoms, 4 k-points, spin-polarised, light settings): 2.1 min on 16 vCPUs (AMD EPYC).", "PBEsol+U relaxation, 2 runs (64 atoms, spin-polarised): 47 s (16 k-points, 6 steps) and 49 s (96 k-points, 2 steps) on 16 vCPUs (AMD EPYC).", "PBEsol+U single point with band energies, 2 runs (64 atoms, 96 k-points, spin-polarised): 77 s (bands at 47 k-points) and 79 s (bands at 33 k-points) on 16 vCPUs (AMD EPYC).", "PBEsol+U DFPT permittivity and Born charges with their ground state (64 atoms, 32 k-points, further k-points of its own for the field's response, spin-polarised): 6.4 min on 16 vCPUs (AMD EPYC).", "phono3py and FourPhonon, phonon Boltzmann transport with three-phonon scattering and randomly sampled four-phonon processes, after a fit of force constants to given forces (32 atoms, 225 three-phonon q-points): 6.5 min on 16 vCPUs (Intel Xeon).", "Together these used 25 vCPU-hours."]}}